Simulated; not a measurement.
{"series": "The residual resistivity of Al5Mo (space group R-3c) as it loses its order", "what_changes": "the long-range chemical order, and lastly the lattice", "about": "These values are gathered from the members' own records, and the series may have further members that aren't given here. A pair of members is compared in the methods that have both. The methods disagree on it if two put it in opposite orders, each by more than any stated margin, and it's otherwise too close to tell if one is within that margin. Signs are counted likewise. A percentage is null where the mean size is within the margin. Agreement between methods doesn't show that they're right.", "quantities": [{"quantity": "the residual resistivity, in µΩ·cm", "methods_and_checks": [{"for": ["an order of 0.74", "an order of -0.01"], "about": "The Kubo–Greenwood formula on plane-wave DFT in VASP, with our own extrapolation from an added scattering rate η to none, in three random supercells of about 200 sites, with their atoms at rest after relaxations by a learned potential and then PBEsol. The cells' scatter leaves a value unsure by several per cent or more, in all the methods alike, so close members' order is unsure. We didn't calculate whether a crystal would hold so much disorder. We compared about 680 of our results with about 3 defects for each 100 sites, in PBEsol, with the dilute limit by another method and program, which they needn't match exactly. In hosts with ample carriers, about 530 defects with no spin gave a median of 0.99 times that limit, with four fifths between 0.78 and 1.22 times, and all between 0.3 and 2.5. Another 70 weak scatterers, whose limit is under 5 µΩ·cm, gave 0.8 to 2.3 times, and 34 that were run with spin 0.2 to 1.9. In semimetals and other hosts with few carriers, 46 gave 0.1 to 3.3 times. That leaves out the cases that we call unresolved and ten whose guests lay in another place, and no larger amount was compared. The functionals share these errors, so their spread is no bound on them. This method narrowly passed its lab check on crystals. r²SCAN (or PBEsol, for three with moments) was off by a factor of 1.32 on average, where our limit for passing is 1.35, against the measured residual resistivities of 21 crystals with 2 to 26% of vacancies or solutes. It gave 0.6 to 1.3 times the measured value, but 3.5 times for one nitride whose perfect crystal is unstable. It put in the right order all ten pairs that differ only in amount, and whose measured values differ by over 20%. None had interstitials or exchanged atoms, and none was of NiAl, TiN, Ru, Mo, Rh or Ir."}, {"for": ["amorphous"], "about": "The Kubo–Greenwood formula on plane-wave DFT in VASP, with our own extrapolation from an added scattering rate η to none, in three glasses of about 140 atoms that a learned potential quenched, with their atoms at rest after relaxations by a learned potential and then PBEsol. The cells' scatter leaves a value unsure by several per cent or more, in all the methods alike, so close members' order is unsure. We haven't tested the size of the glass's cell, or the speed of its quench. This method missed its lab check on glasses. r²SCAN (or PBEsol, for one with moments) was off by a factor of 1.5 on average, where our limit for passing is 1.35, against the measured resistivities of 14 amorphous alloys of transition metals with Si, Al or N. It was too low for 12 of them, and sevenfold too low for the richest in Si. It also put two of Ti with Si in the wrong order, among three pairs that differ only in composition. All were of two elements, only one had N, and none had Cu, Ru, Rh, Ir, B, C, O or two transition metals."}], "members": [{"member": "an order of 0.74", "r²SCAN": 227.0, "PBEsol": 220.0, "LDA": 220.0}, {"member": "an order of -0.01", "note": "A cell changed its shape by 5%, which a film's surroundings might not allow.", "r²SCAN": 125.0, "PBEsol": 121.0, "LDA": 120.0}, {"member": "amorphous", "r²SCAN": 222.0, "PBEsol": 208.0, "LDA": 207.0}], "agreement": {"margin": 2.0, "all methods": {"on_each_member's_sign": {"agree": 3, "disagree": 0}, "on_each_pair's_order": {"agree": 3, "disagree": 0}}, "PBEsol against r²SCAN": {"on_each_member's_sign": {"agree": 3, "disagree": 0}, "on_each_pair's_order": {"agree": 3, "disagree": 0}, "mean_difference": -8.33, "mean_absolute_difference_as_percent_of_the_mean_size": 4.4, "mean_absolute_difference_in_changes_between_members_as_percent_of_their_mean_size": 9.8}, "LDA against r²SCAN": {"on_each_member's_sign": {"agree": 3, "disagree": 0}, "on_each_pair's_order": {"agree": 3, "disagree": 0}, "mean_difference": -9.0, "mean_absolute_difference_as_percent_of_the_mean_size": 4.7, "mean_absolute_difference_in_changes_between_members_as_percent_of_their_mean_size": 9.8}}}]}